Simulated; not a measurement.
{"formula": "La3ScAl2O9", "space_group": "P-3m1", "property": "phonon spectrum", "method": {"name": "harmonic phonons by finite displacements in r²SCAN", "program": "Our DFT code for the forces and phonopy 4.13 for the interpolation, with our own scripts for the force constants and sums", "known_error": "In our tests of r²SCAN, 11 of 136 crystals with a measured structure had an imaginary mode, and in 7 crystals whose lowest mode was at 20i to 73i cm⁻¹, VASP's lay within 9 cm⁻¹ of it."}, "notes": ["The force constants are from frozen waves at 4 distinct wavevectors, on a superlattice that is at least 10 Å across.", "The LO–TO splitting is from Born charges and ε∞ found by perturbation theory in our DFT code with r²SCAN.", "The zone's boundary is listed only where a wave doubles the cell.", "The dispersion's lines are in the reciprocal axes of the conventional cell, and run from Γ up to the wave that doubles the primitive cell. A point with * is interpolated, which is least sure for the lowest branches, and can make a real mode imaginary. At ζ = 0 the longitudinal modes have their shift for that direction.", "A negative frequency is an imaginary one.", "The remaining notes are on the crystal's structure and ground state.", "The gap in r²SCAN is typically 20 to 30% too narrow, by our tests."], "caution": "Some of these results are doubtful; see the notes after them.", "values": {"has_imaginary_modes": true, "most_imaginary_frequency_cm-1": -187, "most_imaginary_at": "A", "highest_frequency_cm-1": 822, "optical_frequencies_at_gamma_cm-1": [-117, -76, -58, -58, 67, 67, 95, 99, 99, 102, 102, 105, 105, 105, 117, 242, 242, 253, 339, 339, 352, 387, 387, 396, 425, 425, 428, 464, 464, 485, 485, 508, 522, 522, 527, 641, 641, 658, 672, 672, 779, 822], "frequencies_at_zone_boundary_cm-1": {"A": [-187, -186, -186, 68, 68, 76, 76, 98, 108, 108, 124, 124, 128, 138, 144, 147, 147, 240, 260, 296, 303, 303, 305, 305, 365, 365, 441, 441, 443, 448, 448, 462, 494, 494, 525, 525, 536, 567, 644, 644, 669, 669, 728, 795, 821], "M": [-141, 65, 70, 78, 81, 82, 97, 99, 131, 138, 139, 148, 171, 172, 185, 204, 271, 280, 287, 289, 298, 307, 315, 327, 359, 366, 370, 385, 410, 436, 462, 501, 515, 522, 529, 544, 574, 581, 623, 641, 660, 667, 764, 773, 791], "L": [-61, 59, 67, 72, 75, 77, 85, 94, 102, 129, 156, 171, 181, 186, 190, 194, 195, 282, 289, 302, 307, 330, 332, 341, 347, 362, 380, 395, 404, 434, 436, 468, 501, 525, 529, 551, 594, 607, 614, 644, 664, 665, 731, 772, 802]}, "dispersion_cm-1": {"(ζ, 0, 0)": {"ζ = 0": [-117, -76, -58, -48, 0, 0, 0, 67, 67, 95, 99, 99, 102, 103, 105, 105, 117, 237, 242, 243, 253, 339, 352, 387, 387, 395, 396, 425, 428, 438, 464, 485, 485, 508, 513, 522, 527, 560, 641, 641, 658, 672, 758, 779, 822], "ζ = 1/4*": [-129, 23, 58, 61, 72, 86, 90, 96, 103, 112, 114, 119, 130, 140, 140, 178, 184, 233, 250, 275, 289, 328, 337, 342, 369, 375, 394, 418, 427, 442, 456, 473, 509, 519, 525, 536, 548, 568, 639, 641, 656, 669, 762, 772, 809], "ζ = 1/2": [-141, 65, 70, 78, 81, 82, 97, 99, 131, 138, 139, 148, 171, 172, 185, 204, 271, 280, 287, 289, 298, 307, 315, 327, 359, 366, 370, 385, 410, 436, 462, 501, 515, 522, 529, 544, 574, 581, 623, 641, 660, 667, 764, 773, 791]}, "(ζ, ζ, 0)": {"ζ = 0": [-117, -76, -58, -48, 0, 0, 0, 67, 67, 95, 99, 99, 102, 103, 105, 105, 117, 237, 242, 243, 253, 339, 352, 387, 387, 395, 396, 425, 428, 438, 464, 485, 485, 508, 513, 522, 527, 560, 641, 641, 658, 672, 758, 779, 822], "ζ = 1/3*": [49, 49, 52, 65, 65, 76, 88, 88, 104, 125, 126, 126, 228, 228, 251, 251, 252, 257, 273, 283, 293, 293, 316, 316, 343, 343, 353, 430, 430, 430, 472, 492, 492, 532, 545, 545, 561, 597, 597, 658, 658, 668, 767, 767, 785], "ζ = 1/2": [-141, 65, 70, 78, 81, 82, 97, 99, 131, 138, 139, 148, 171, 172, 185, 204, 271, 280, 287, 289, 298, 307, 315, 327, 359, 366, 370, 385, 410, 436, 462, 501, 515, 522, 529, 544, 574, 581, 623, 641, 660, 667, 764, 773, 791]}, "(0, 0, ζ)": {"ζ = 0": [-117, -76, -58, -58, 0, 0, 0, 67, 67, 99, 99, 102, 102, 105, 105, 105, 113, 239, 242, 242, 253, 339, 339, 387, 387, 395, 399, 425, 425, 464, 464, 485, 485, 485, 522, 522, 527, 559, 641, 641, 672, 672, 725, 798, 822], "ζ = 1/4*": [-167, -151, -151, 47, 47, 80, 87, 87, 103, 103, 103, 111, 111, 111, 123, 137, 137, 242, 247, 262, 262, 335, 335, 344, 371, 371, 431, 436, 436, 455, 455, 473, 490, 490, 524, 524, 533, 563, 643, 643, 670, 670, 726, 796, 822], "ζ = 1/2": [-187, -186, -186, 68, 68, 76, 76, 98, 108, 108, 124, 124, 128, 138, 144, 147, 147, 240, 260, 296, 303, 303, 305, 305, 365, 365, 441, 441, 443, 448, 448, 462, 494, 494, 525, 525, 536, 567, 644, 644, 669, 669, 728, 795, 821]}}, "density_of_states": {"bin_width_cm-1": 50, "percent_of_modes": [1, 14, 10, 6, 5, 7, 8, 7, 6, 5, 7, 5, 4, 5, 1, 4, 1], "percent_imaginary": 3.4}, "mean_frequency_cm-1": null, "zero_point_energy_meV_per_atom": null, "vibrational_entropy_J_per_K_mol_atoms": null, "isochoric_heat_capacity_J_per_K_mol_atoms": null}, "structure": {"cell": {"a": 5.464, "c": 6.724}, "sites": [["La", "1a", 0, 0, 0], ["La", "2d", "1/3", "2/3", 0.325], ["Sc", "1b", 0, 0, 0.5], ["Al", "2d", "1/3", "2/3", 0.8386], ["O", "3e", 0.5, 0, 0], ["O", "6i", 0.173, 0.827, 0.6782]], "relaxed_in": "r²SCAN", "starting_structure": "a calculated one from the Alexandria database"}, "ground_state": {"method": "r²SCAN", "program": "our DFT code", "energy_above_hull_meV_per_atom": 51, "magnetic_order": "none"}, "notes_on_the_results": {"notes": ["There are imaginary modes at 4 of the 4 wavevectors that were calculated. The lowest calculated mode is 187i cm⁻¹ at A. It has 100% of its kinetic energy on O, and moves the atoms mostly perpendicular to c. O moves furthest. So the crystal would distort at 0 K, unless zero-point motion prevents it. Heat can make such a structure stable, which harmonic phonons can't show.", "The optical frequencies at Γ are without the shift of the longitudinal modes, which takes none above the highest.", "The sums over the modes don't count as values, since they need every mode to be real. With every imaginary mode, which is 3.4% of all, taken as a real one of the same size, the sums over the zone give a mean frequency of 348 cm⁻¹, a zero-point energy of 64.6 meV per atom, and at 298 K an entropy of 21.9 and a heat capacity of 19.2 J/(K·mol of atoms). The lowest gap in the spectrum runs from 672 to 725 cm⁻¹."]}, "run_times": {"this_property": ["Our DFT code, r²SCAN single point, 17 runs (15 atoms, 72 k-points): 9 to 37 s each on 4 vCPUs (Intel Xeon), summing to 8.1 min.", "Our DFT code, r²SCAN single point, 36 runs (30 atoms, 36 k-points): 12 to 36 s each on 16 vCPUs (Intel Xeon), summing to 11 min.", "Our DFT code, r²SCAN DFPT permittivity and Born charges with their ground state (15 atoms, 72 k-points, further k-points of its own for the field's response): 14 s on 16 vCPUs (Intel Xeon).", "phonopy, phonon spectrum and thermal properties from given force constants (15 atoms): 4 s on 4 vCPUs (AMD EPYC).", "phonopy, phonon density of states from given force constants (15 atoms): 2 s on 4 vCPUs (AMD EPYC).", "phonopy, phonon dispersion from given force constants (15 atoms): 1 s on 4 vCPUs (AMD EPYC).", "Together these used 3.5 vCPU-hours."]}}